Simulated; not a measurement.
{"formula": "In6PoO12", "space_group": "R-3", "property": "relaxed structure and formation energy", "method": {"name": "r²SCAN", "program": "our DFT code", "known_error": "On oxides and halides in our tests, it missed measured formation enthalpies by 0.07 eV per atom and volumes by 1% on average."}, "notes": ["A learned potential took the relaxation's first steps, and DFT finished it. No distortion of lower symmetry was looked for, except any that an order of spins or orbitals brings, so the crystal may be unstable against one.", "The values with spin–orbit coupling rest on a further run, with no atom moved. All the others leave it out. In our tests on six compounds, our DFT code and VASP differed by 0.01 eV per atom on average in the coupling's effect on the formation energy.", "The hull is built from a list of measured and predicted phases of these elements, in the same method. Most of those were relaxed by a learned potential and then loosely by DFT, which in a few left the potential's cell as it was.", "Without spin–orbit coupling, which lowers free atoms of Tl, Pb, Bi and Po, the cohesive energy is too high.", "The density takes Po's mass number as 209.", "A label such as O1 counts that element's sites, in the structure's order.", "Our list of phases has no other structure of this formula, so none was compared.", "Nearly all the compounds of Po from which the hull is built are copies of like elements' compounds, so a missing competing phase is likelier than usual.", "Polonium has no stable isotope, so this crystal is radioactive.", "The gap of an oxide of Zn, Cd, In or tetravalent Sn in r²SCAN is often half the real one."], "values": {"formation_energy_eV_per_atom": -1.607, "energy_above_hull_meV_per_atom": 30, "cohesive_energy_eV_per_atom": 4.27, "band_gap_eV": 1.11, "gap_is_direct": true, "least_direct_gap_eV": 1.11, "density_g_per_cm3": 7.51, "volume_Å3_per_atom": 12.68, "magnetic_order": "none", "formation_energy_with_spin_orbit_eV_per_atom": -1.566, "band_gap_with_spin_orbit_eV": 1.14, "least_direct_gap_with_spin_orbit_eV": 1.14, "dimensions_of_bonding": 3, "is_polar": false, "nearest_neighbours_Å": {"Po–O": 2.04, "In–O": 2.1}, "neighbours": {"In": "7 O (6 at 2.10 to 2.26 and 1 at 2.80 Å)", "Po": "6 O at 2.04 Å [PoO₆ octahedron, angles 85 to 95°]", "O1": "4 In at 2.10 to 2.26 Å", "O2": "1 Po at 2.04 Å and 3 In (1 at 2.22, 1 at 2.26 and 1 at 2.80 Å)"}, "shortest_distances_of_other_pairs_Å": {"In–In": 3.35, "In–Po": 3.6}, "lowest_mixture_of_other_formulas": [{"formula": "In2O3", "space_group": "Ia-3", "share_of_atoms": 0.702, "formation_energy_eV_per_atom": -1.851, "structure_is_from": "the Materials Project"}, {"formula": "In2Po3O9", "space_group": "Pnma", "share_of_atoms": 0.246, "formation_energy_eV_per_atom": -1.373, "structure_is_by_analogy": true}, {"formula": "O2", "space_group": "C2/m", "share_of_atoms": 0.053, "formation_energy_eV_per_atom": -0.028, "structure_is_from": "the Materials Project"}], "energy_above_that_mixture_meV_per_atom": 30}, "structure": {"cell": {"a": 9.601, "c": 9.057}, "sites": [["In", "18f", 0.0317, 0.2476, 0.6418], ["Po", "3a", 0, 0, 0], ["O", "18f", 0.0205, 0.2177, 0.3941], ["O", "18f", 0.0218, 0.1905, 0.8804]], "relaxed_in": "r²SCAN", "before_relaxation": {"source": "a guess, made by putting other elements into another crystal's structure, with its cell estimated from like compounds, by learned potentials and a fit to DFT's volumes", "space_group": "R-3", "cell": {"a": 9.582, "c": 9.085}, "sites": [["In", "18f", 0.0317, 0.247, 0.6424], ["Po", "3a", 0, 0, 0], ["O", "18f", 0.0209, 0.2177, 0.3946], ["O", "18f", 0.0223, 0.193, 0.8812]]}}, "notes_on_the_results": {"notes": ["Through its 7 O, In shares edges with 8 In and 1 Po, and corners with 2 In and 1 Po. Through its 6 O, Po shares edges with 6 In, and corners with 6 In.", "The formation energy is relative to tetragonal In, simple cubic Po and O₂ molecules.", "The relaxed crystal is itself among the listed phases, one built by analogy with a form of In₆TeO₁₂.", "No moments survive from a start with parallel spins.", "The band gap is direct, at Γ."]}, "run_times": {"relaxation_and_ground_state": ["The learned potential PET-MAD, first guess at the structure, which DFT may not use (19 atoms): 11 s on 4 vCPUs (Intel Xeon).", "Our DFT code, r²SCAN single point, 3 runs (19 atoms): from 9 s (28 k-points) to 59 s (54 k-points, spin-polarised) on 4 vCPUs (Intel Xeon), summing to 90 s.", "Our DFT code, r²SCAN relaxation (19 atoms, 100 k-points, 6 steps): 63 s on 16 vCPUs (Intel Xeon).", "Our DFT code, r²SCAN single point with band energies, 2 runs (19 atoms, 54 k-points): 6 s (bands at 40 k-points) and 11 s (bands at 62 k-points) on 16 vCPUs (Intel Xeon).", "Our DFT code, r²SCAN+SOC single point with band energies (19 atoms, 28 k-points, bands at 10 k-points): 53 s on 16 vCPUs (Intel Xeon).", "Together these used 42 vCPU-minutes."]}}